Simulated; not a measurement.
{"formula": "Ru5Ga4Ge", "space_group": "P4/mmm", "property": "relaxed structure and formation energy", "method": {"name": "r²SCAN", "program": "dft", "known_error": "On alloys and other crystals with few anions or none in our tests, it missed measured formation enthalpies by 0.05 eV per atom and volumes by 1.5% on average. Its competing phases and elements may have used any of our builds. Put on one zero, their energies agreed within 0.13 meV per atom in nine of ten, but about one magnetic run in fifty ended in another state."}, "notes": ["A learned potential took the relaxation's first steps, and DFT finished it. No distortion of lower symmetry was looked for, except any that an order of spins or orbitals brings, so the crystal may be unstable against one.", "The hull is built from a list of measured and predicted phases of these elements, in the same method. Most of those were relaxed by a learned potential and then loosely by DFT, which in a few left the potential's cell as it was.", "In our tests the cohesive energies of 22 transition metals missed by 0.4 eV per atom on average, and a compound carries its elements' errors in proportion.", "The states at the Fermi level are averaged over about 0.1 eV.", "A label such as Ru1 counts that element's sites, in the structure's order.", "The formation energy is relative to hcp Ru, α-Ga and diamond Ge.", "Our list of phases has no other structure of this formula, so none was compared."], "values": {"formation_energy_eV_per_atom": -0.316, "energy_above_hull_meV_per_atom": 4, "cohesive_energy_eV_per_atom": 4.99, "band_gap_eV": 0.0, "states_at_fermi_level_per_eV_per_atom": 0.77, "unenhanced_sommerfeld_coefficient_mJ_per_K2_per_mol_of_atoms": 1.82, "density_g_per_cm3": 10.55, "volume_Å3_per_atom": 13.49, "magnetic_order": "none", "dimensions_of_bonding": 3, "is_polar": false, "nearest_neighbours_Å": {"Ru–Ge": 2.57, "Ru–Ga": 2.58}, "neighbours": {"Ru1": "8 Ga at 2.60 Å and 6 Ru at 3.00 Å", "Ru2": "8 Ga (4 at 2.58 and 4 at 2.60 Å) and 6 Ru (5 at 3.00 and 1 at 3.04 Å)", "Ru3": "4 Ge at 2.57 Å, 4 Ga at 2.64 Å and 6 Ru (1 at 2.92, 4 at 3.00 and 1 at 3.04 Å)", "Ga1": "8 Ru at 2.60 Å and 6 Ga (1 at 2.98 and 5 at 3.00 Å)", "Ga2": "8 Ru (4 at 2.58 and 4 at 2.64 Å), 5 Ga (1 at 2.98 and 4 at 3.00 Å) and 1 Ge at 3.03 Å", "Ge": "8 Ru at 2.57 Å, 4 Ge at 3.00 Å and 2 Ga at 3.03 Å"}, "lowest_mixture_of_other_formulas": [{"formula": "Ru6Ga5Ge", "space_group": "Cmmm", "share_of_atoms": 0.8, "formation_energy_eV_per_atom": -0.322, "structure_is_from": "Alexandria"}, {"formula": "Ru3Ga2Ge", "space_group": "Cmmm", "share_of_atoms": 0.2, "formation_energy_eV_per_atom": -0.314, "structure_is_by_analogy": true}], "energy_above_that_mixture_meV_per_atom": 4}, "structure": {"cell": {"a": 2.998, "c": 15.008}, "sites": [["Ru", "1a", 0, 0, 0], ["Ru", "2g", 0, 0, 0.2001], ["Ru", "2g", 0, 0, 0.4028], ["Ga", "2h", 0.5, 0.5, 0.0998], ["Ga", "2h", 0.5, 0.5, 0.2983], ["Ge", "1d", 0.5, 0.5, 0.5]], "relaxed_in": "r²SCAN", "before_relaxation": {"source": "a calculated one from the Alexandria database", "space_group": "P4/mmm", "cell": {"a": 3.031, "c": 15.176}, "sites": [["Ru", "1a", 0, 0, 0], ["Ru", "2g", 0, 0, 0.1999], ["Ru", "2g", 0, 0, 0.4024], ["Ga", "2h", 0.5, 0.5, 0.1001], ["Ga", "2h", 0.5, 0.5, 0.2989], ["Ge", "1d", 0.5, 0.5, 0.5]]}}, "notes_on_the_results": {"notes": ["The relaxed crystal is itself among the listed phases, one from Alexandria.", "No lower state came from starting with parallel or opposed spins."]}, "run_times": {"relaxation_and_ground_state": ["The learned potential PET-MAD, first guess at the structure, which DFT may not use (10 atoms): 12 s on 4 vCPUs (Intel Xeon).", "r²SCAN single point, 7 runs (10 atoms): from 9 s (288 k-points, light settings) to 25 s (288 k-points, spin-polarised, light settings) on 4 vCPUs (AMD EPYC), summing to 2.0 min.", "r²SCAN single point, 4 runs (20 atoms, 144 k-points, spin-polarised, light settings): 11 to 18 s each on 16 vCPUs (AMD EPYC), summing to 55 s.", "r²SCAN relaxation (10 atoms, 324 k-points, 4 steps): 9 s on 16 vCPUs (AMD EPYC).", "r²SCAN single point with band energies (10 atoms, 324 k-points, bands at 169 k-points): 10 s on 16 vCPUs (AMD EPYC).", "Together these used 28 vCPU-minutes."]}}